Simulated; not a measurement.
{"formula": "AgAuSbTe3", "space_group": "P2_1/m", "property": "orbital make-up of the electronic states", "method": {"name": "r²SCAN+rVV10, with Löwdin's projections of the states", "program": "our DFT code", "known_error": "In our tests on 61 crystals, our DFT code and VASP agreed within 0.05 eV on a centre and 1 point on a share nine times in ten, but another choice of orbitals often changes a share by 10 to 60% of itself, and typically moves a centre by 0.1 eV, or by 0.3 for an early metal's d and 0.7 for a metal's p."}, "notes": ["Our DFT code projects the states on free atoms' orbitals, made orthogonal by Löwdin's method, and our own script averages over energy, so counts and shares are approximate.", "A shell's centre is the mean energy of the middle 80% of its filled states, over all its element's atoms, and its marks are the means around their 10% and 90% points. Its count includes its share of the bonds, so a formally empty shell has one too.", "Energies are from the Fermi level, and states are counted down to −12 eV, or −17 for Sb 5s, Sb 5p, Te 5s and Te 5p. A shell may have gaps between its marks, so its centre is a mean and needn't be a level. Weight in a distant band can pull a mark far out, and the centre too.", "Densities of states are of both spins, and are converged to about 5%, except beside narrow peaks and in dips. Those at the Fermi level are averaged over about 0.1 eV, so beside a steep edge they take in its tail.", "The rest of the states lies in shells that aren't named, such as most elements' outer s, or in no orbital, as between the atoms. Most metals' empty p shells aren't projected on, so their neighbours' counts and shares take in part of that weight.", "These states are calculated without spin–orbit coupling, which would split Au 5d, Sb 5p and Te 5p."], "structure": {"cell": {"a": 8.296, "b": 4.359, "c": 9.149, "beta": 94.92}, "sites": [["Ag", "2e", 0.1412, 0.25, 0.161], ["Au", "2e", 0.6015, 0.25, 0.5011], ["Sb", "2e", 0.6437, 0.25, 0.1755], ["Te", "2e", 0.1046, 0.25, 0.8511], ["Te", "2e", 0.2108, 0.25, 0.4679], ["Te", "2e", 0.6196, 0.25, 0.8578]], "relaxed_in": "r²SCAN+rVV10", "starting_structure": "a calculated one from the Alexandria database"}, "values": {"filled_shells": {"Ag 4d": {"electrons_per_atom": 9.8, "centre_eV": -4.49, "lower_mark_eV": -5.2, "upper_mark_eV": -3.2}, "Au 5d": {"electrons_per_atom": 9.6, "centre_eV": -4.6, "lower_mark_eV": -6.1, "upper_mark_eV": -2.9}, "Sb 5s": {"electrons_per_atom": 1.9, "centre_eV": -9.01, "lower_mark_eV": -12.5, "upper_mark_eV": -2.5}, "Sb 5p": {"electrons_per_atom": 2.9, "centre_eV": null, "lower_mark_eV": null, "upper_mark_eV": -1.1}, "Te 5s": {"electrons_per_atom": 1.9, "centre_eV": -11.37, "lower_mark_eV": -12.5, "upper_mark_eV": -6.3}, "Te 5p": {"electrons_per_atom": 4.3, "centre_eV": -2.92, "lower_mark_eV": -5.9, "upper_mark_eV": -0.7}}, "states_at_the_fermi_level_per_eV_per_atom": 0.38, "mean_states_per_eV_per_atom_in_ranges_from_the_fermi_level": {"−1.5 to 0 eV": 0.56, "−0.3 to 0 eV": 0.41, "0 to 0.3 eV": 0.33, "0 to 1.5 eV": 0.27}, "shares_at_the_fermi_level_percent": {"Te 5p": 71, "Sb 5p": 7, "Ag 4d": 7, "Au 5d": 5, "Sb 5s": 4, "Te 5s": 1, "the rest": 5}, "states_at_the_fermi_level_per_eV_per_atom_of_its_element": {"Ag 4d": 0.17, "Au 5d": 0.11, "Sb 5s": 0.081, "Sb 5p": 0.17, "Te 5s": 0.011, "Te 5p": 0.54}}, "ground_state": {"method": "r²SCAN+rVV10", "program": "our DFT code", "energy_above_hull_meV_per_atom": 45, "magnetic_order": "none"}, "notes_on_the_results": {"notes": ["Part of Sb 5p lies far down, among the s bands, which pull its lower mark down to −9.0 eV, and can pull its centre too, which comes out at −3.75 eV, so neither is given as a value.", "Within 1.5 eV of the Fermi level the density of states, per eV and atom and averaged over about 0.1 eV, is highest (0.68) at −1.10 eV. Within 1.5 eV of the Fermi level it is lowest (0.19) at +0.45 eV."]}, "run_times": {"this_property": ["Our DFT code, r²SCAN+rVV10 single point with density of states (12 atoms, 160 k-points, 960-point k-mesh for the density of states): 1.9 min on 16 vCPUs (Intel Xeon)."]}}